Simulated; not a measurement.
{"formula": "VTe2", "space_group": "C2/m", "property": "shifts of the vibrations at Γ with pressure", "method": {"name": "harmonic modes at Γ, from force constants by displacements in r²SCAN+rVV10, in cells with 2% less and more volume, with the shape and atoms relaxed, in the same magnetic order", "program": "The DFT code, with our own scripts for the modes and their slopes", "known_error": "In our only test on a metal, Sb, the slope was nearly twice the measured one, while in 14 insulators without moments, half of 62 measured slopes, all under 10 cm⁻¹ per GPa, were met within 0.4."}, "notes": ["A Grüneisen parameter is −d ln ν/d ln V, and a slope is that times the frequency over the bulk modulus, both at zero pressure and 0 K.", "In our tests, two codes' Grüneisen parameters differed by up to 0.15 for lines above 170 cm⁻¹, and mostly by up to 0.4 for those from 90 to 150, and none under 90 was compared. For a line near 90 cm⁻¹ that pressure softens fast, they were −5.9 and −4.4.", "In our tests on 20 non-magnetic metals in r²SCAN, 1.5 times the k-points along each axis changed the highest line's Grüneisen parameter by 3% or less in 18, and by 10 and 14% in the other two.", "The cell's angles change too, so the axes' changes needn't add up to the volume's.", "The k-points can move a metal's low modes far: in our tests a denser mesh raised one by half in one metal, and made a large imaginary one real in another.", "Wavevectors q are in the reciprocal axes of the conventional cell.", "The values leave out spin–orbit coupling.", "The remaining notes are on the crystal's structure and ground state.", "A crystal with this formula and space group has been made, but this one began from another, predicted structure, and needn't have the same arrangement of atoms.", "r²SCAN+rVV10 can give a metal moments that are too large, or that the real one lacks, and can choose the wrong order.", "r²SCAN's large moments on V made several metals' volumes over 5% too large in our tests."], "caution": "Some of these results are doubtful; see the notes after them.", "values": {"highest_mode_slope_cm-1_per_GPa": 5.8, "highest_mode_gruneisen_parameter": 0.73, "least_gruneisen_parameter_of_modes_from_50_cm-1": 0.4, "modes": [{"frequency_cm-1": 71, "symmetry": "Ag", "allowed_in": "Raman", "gruneisen_parameter": 0.9, "slope_cm-1_per_GPa": 1.9, "kinetic_energy_and_motion": "Te 90%"}, {"frequency_cm-1": 82, "symmetry": "Bg", "allowed_in": "Raman", "gruneisen_parameter": 0.4, "slope_cm-1_per_GPa": 1.1, "kinetic_energy_and_motion": "Te 89%"}, {"frequency_cm-1": 100, "symmetry": "Bg", "allowed_in": "Raman", "gruneisen_parameter": 0.8, "slope_cm-1_per_GPa": 2.3, "kinetic_energy_and_motion": "Te 100%"}, {"frequency_cm-1": 103, "symmetry": "Au", "allowed_in": "infrared", "gruneisen_parameter": 0.9, "slope_cm-1_per_GPa": 2.8, "kinetic_energy_and_motion": "Te 100%"}, {"frequency_cm-1": 105, "symmetry": "Ag", "allowed_in": "Raman", "gruneisen_parameter": 1.2, "slope_cm-1_per_GPa": 3.7, "kinetic_energy_and_motion": "Te 90%"}, {"frequency_cm-1": 111, "symmetry": "Ag", "allowed_in": "Raman", "gruneisen_parameter": 0.7, "slope_cm-1_per_GPa": 2.2, "kinetic_energy_and_motion": "Te 96%"}, {"frequency_cm-1": 112, "symmetry": "Bu", "allowed_in": "infrared", "gruneisen_parameter": 1.1, "slope_cm-1_per_GPa": 3.6, "kinetic_energy_and_motion": "Te 97%"}, {"frequency_cm-1": 132, "symmetry": "Bu", "allowed_in": "infrared", "gruneisen_parameter": 1.1, "slope_cm-1_per_GPa": 4.0, "kinetic_energy_and_motion": "Te 97%"}, {"frequency_cm-1": 148, "symmetry": "Ag", "allowed_in": "Raman", "gruneisen_parameter": 1.0, "slope_cm-1_per_GPa": 4.5, "kinetic_energy_and_motion": "Te 99%"}, {"frequency_cm-1": 190, "symmetry": "Bg", "allowed_in": "Raman", "gruneisen_parameter": 1.23, "slope_cm-1_per_GPa": 6.8, "kinetic_energy_and_motion": "V 89%; stretches V–Te"}, {"frequency_cm-1": 191, "symmetry": "Au", "allowed_in": "infrared", "gruneisen_parameter": 0.85, "slope_cm-1_per_GPa": 4.7, "kinetic_energy_and_motion": "V 83%, Te 17%; stretches V–Te"}, {"frequency_cm-1": 219, "symmetry": "Bu", "allowed_in": "infrared", "gruneisen_parameter": 0.81, "slope_cm-1_per_GPa": 5.1, "kinetic_energy_and_motion": "V 80%, Te 20%; stretches V–Te"}, {"frequency_cm-1": 220, "symmetry": "Ag", "allowed_in": "Raman", "gruneisen_parameter": 1.03, "slope_cm-1_per_GPa": 6.5, "kinetic_energy_and_motion": "V 86%; stretches V–Te"}, {"frequency_cm-1": 266, "symmetry": "Ag", "allowed_in": "Raman", "gruneisen_parameter": 0.72, "slope_cm-1_per_GPa": 5.6, "kinetic_energy_and_motion": "V 89%; stretches V–Te"}, {"frequency_cm-1": 275, "symmetry": "Bu", "allowed_in": "infrared", "gruneisen_parameter": 0.73, "slope_cm-1_per_GPa": 5.8, "kinetic_energy_and_motion": "V 80%, Te 20%; stretches V–Te"}], "bulk_modulus_GPa": 35, "percent_change_of_axes_for_1_percent_of_volume": {"a": 0.48, "b": 0.16, "c": 0.22}}, "structure": {"cell": {"a": 14.318, "b": 3.63, "c": 6.629, "beta": 115.93}, "sites": [["V", "4i", 0.2459, 0, 0.2815], ["Te", "4i", 0.1384, 0, 0.8185], ["Te", "4i", 0.3906, 0, 0.707]], "relaxed_in": "r²SCAN+rVV10", "starting_structure": "a calculated one from the Alexandria database"}, "ground_state": {"method": "r²SCAN+rVV10", "program": "dft", "energy_above_hull_meV_per_atom": 85, "magnetic_order": "ferromagnetic", "kind_of_order_is_decided_in_this_method": false}, "notes_on_the_results": {"notes": ["If it's really a metal, free electrons largely hide the infrared lines.", "Its harmonic spectrum, by frozen waves, has a mode of 97i cm⁻¹ at q = (0, 1/2, 1/2), so the crystal may distort at 0 K, and all of this is for the undistorted structure. r²SCAN can invent an imaginary mode in a magnetic metal: in our test it gave a stable ferromagnet (hcp Co) a large one, in two programs.", "The remaining notes are on the crystal's structure and ground state.", "The crystal lies 85 meV per atom above another structure of this formula, one built by analogy with a form of MnTe₂, in space group Pa-3.", "The magnetic order is undecided, since the lowest states are too close to rank with confidence."]}, "run_times": {"this_property": ["r²SCAN+rVV10 relaxation in a fixed cell, 7 runs (6 atoms, 648 k-points, spin-polarised): from 18 s (1 step) to 55 s (5 steps) on 16 vCPUs (AMD EPYC), summing to 4.3 min.", "r²SCAN+rVV10 finite-difference Γ-point phonons with their ground state, 3 runs (6 atoms, 648 k-points, spin-polarised): 8.4 to 21 min each on 16 vCPUs, summing to 44 min.", "Together these used 13 vCPU-hours."]}}